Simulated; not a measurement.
{"material": "Cu(001) on TaN(11−20) (ε-TaN structure)", "family": "metal films on conducting carbides and nitrides", "design": {"metal": "Cu(001)", "substrate": "epsilon-TaN(11-20)"}, "interface": "Cu(001) on TaN(11−20) (ε-TaN structure)", "metal_structure": "fcc", "model": "A clean film on a clean face, at 0 K. It is strained to a common cell with at least six of its atoms to a layer, and never to a smaller one or a multiple of that, even where the two lattices match, so it usually meets the face at many different sites. The work of adhesion is the work to part them, or twice the metal's surface energy if that is less. The contact angle follows from it by the Young–Dupré equation.", "method": "r²SCAN+rVV10 with PAW at 450 eV, in the DFT code. The learned potential PET-MAD searched for the face's reconstruction and the film's placing, and DFT relaxed the lowest that it found, with the ceramic's lower half held and the film's outer layers rigid. There is no dipole correction. Each material's crystal and surface energy, and an insulator's band edges, were calculated once beforehand, and aren't among this design's timed runs.", "check_against_measurements": {"summary": "The work of adhesion was compared with published wetting, mostly read at second hand (Samsonov 1980, Xiao 1996, Nicholas 1998, Frage 2002, and others). Nearly all is of liquid drops, whose works were divided by 0.78, the median ratio of the liquids' measured tensions to the calculated surface energies. Only six pairs on these crystals were scored, too few for a verdict. Changes between Ag, Cu, Co and Ni on TiN were 0.89 J/m² off, against 1.68 for predicting none. The one change of substrate was 2.7 J/m² off, against a single doubtful angle for Co on ZrN, so the least change is supported only for a change of metal. On TiN and TiC, Ag, Cu, Co and Sn came out 0.5 to 1.2 J/m² too high. Pairs that reacted in the laboratory or were disputed were left out, though some are allowed here, such as Co on TiC. The angle was not scored, and the height is unchecked. Those six are all on the rock salt structure. Two that were found later, Cu on Mo₂C and Ag on Ti₂SnC, were missed by 0.1 and 0.2 J/m². The second was calculated to wet fully, so its value is just twice silver's surface energy. The other structures are unchecked, as are films of Sb, Bi and compounds.", "properties": {"work of adhesion": {"bar": "missed, with an error in a change of 1.30 J/m² where at most 0.45 was allowed, on 4 independent changes where 8 were needed", "least_change_taken_as_resolved": "1.5 J/m²"}}}, "work_of_adhesion_J_per_m2": 2.08, "work_to_part_J_per_m2": 2.08, "work_to_part_before_sides_relax_J_per_m2": 2.23, "work_to_part_by_PET_MAD_J_per_m2": 1.61, "given_back_as_sides_relax_J_per_m2": {"film": 0.09, "ceramic": 0.06}, "contact_angle_degrees": 88, "metal_surface_energy_J_per_m2": 2.02, "ceramic_surface_energy_mean_of_both_faces_J_per_m2": 2.79, "first_layer_above_highest_ceramic_atom_angstrom": 1.88, "first_layer_to_nearest_ceramic_atom": {"Cu–Ta": {"least_angstrom": 2.77, "mean_angstrom": 2.87, "film_atoms": 13, "film_atoms_near_the_least": 12, "near_means_within_angstrom": 0.35}, "Cu–N": {"least_angstrom": 1.97, "mean_angstrom": 2.23, "film_atoms": 13, "film_atoms_near_the_least": 9, "near_means_within_angstrom": 0.35}}, "in_the_top_angstrom_of_a_cell_of_the_bare_face": "3 N and 3 Ta", "area_angstrom2": 78.3, "film_principal_strains": [-0.01, -0.0403], "angle_as_laid_between_film_shortest_in_plane_bond_and_face_shortest_repeat_degrees": 34.5, "k_mesh": [3, 3, 1], "crystals": ["TaN is indexed in P-62m, with a = 5.189 Å, c = 2.904 Å, as DFT relaxed it. It started from the Crystallography Open Database's entry 2106407, which PET-MAD relaxed first."], "structure_relaxed_by_PET_MAD": {"cell_angstrom": [[0.0, 8.713, 0.0], [-8.988, 0.0, 0.0], [0.0, 0.0, 27.588]], "elements": ["Ta", "Ta", "Ta", "Ta", "Ta", "Ta", "Ta", "Ta", "Ta", "N", "N", "N", "N", "N", "N", "N", "N", "N", "Ta", "Ta", "Ta", "Ta", "Ta", "Ta", "Ta", "Ta", "Ta", "N", "N", "N", "N", "N", "N", "N", "N", "N", "Ta", "Ta", "Ta", "Ta", "Ta", "Ta", "Ta", "Ta", "Ta", "N", "N", "N", "N", "N", "N", "N", "N", "N", "Ta", "Ta", "Ta", "Ta", "Ta", "Ta", "Ta", "Ta", "Ta", "N", "N", "N", "N", "N", "N", "N", "N", "N", "Cu", "Cu", "Cu", "Cu", "Cu", "Cu", "Cu", "Cu", "Cu", "Cu", "Cu", "Cu", "Cu", "Cu", "Cu", "Cu", "Cu", "Cu", "Cu", "Cu", "Cu", "Cu", "Cu", "Cu", "Cu", "Cu", "Cu", "Cu", "Cu", "Cu", "Cu", "Cu", "Cu", "Cu", "Cu", "Cu", "Cu", "Cu", "Cu", "Cu", "Cu", "Cu", "Cu", "Cu", "Cu", "Cu", "Cu", "Cu", "Cu", "Cu", "Cu", "Cu"], "positions_angstrom": [[-2.825, 1.452, 6.363], [-2.825, 4.356, 6.363], [-2.825, 7.26, 6.363], [-0.002, 0.0, 6.491], [-0.002, 2.905, 6.491], [-0.002, 5.809, 6.491], [-6.167, 1.452, 6.363], [-6.167, 4.356, 6.363], [-6.167, 7.26, 6.363], [-4.496, 8.713, 6.464], [-4.496, 2.904, 6.464], [-4.496, 5.808, 6.464], [-7.264, 8.712, 5.5], [-7.264, 2.904, 5.5], [-7.264, 5.808, 5.5], [-1.728, 0.0, 5.5], [-1.728, 2.904, 5.5], [-1.728, 5.809, 5.5], [-7.449, 1.452, 8.846], [-7.449, 4.356, 8.846], [-7.449, 7.26, 8.846], [-4.494, 8.713, 8.682], [-4.494, 2.904, 8.682], [-4.494, 5.808, 8.682], [-1.54, 1.452, 8.845], [-1.54, 4.356, 8.845], [-1.54, 7.26, 8.845], [-0.0, 8.712, 9.249], [-0.0, 2.904, 9.249], [-0.0, 5.808, 9.249], [-2.729, 0.0, 9.819], [-2.729, 2.904, 9.819], [-2.729, 5.808, 9.819], [-6.259, 0.0, 9.819], [-6.259, 2.904, 9.819], [-6.259, 5.808, 9.819], [-2.994, 1.452, 11.398], [-2.991, 4.356, 11.399], [-2.996, 7.26, 11.398], [-0.012, -0.002, 11.338], [-0.002, 2.904, 11.338], [-0.006, 5.807, 11.338], [-6.004, 1.455, 11.397], [-6.001, 4.359, 11.398], [-6.005, 7.263, 11.397], [-4.503, -0.001, 12.244], [-4.492, 2.904, 12.246], [-4.497, 5.808, 12.236], [-7.27, 0.001, 12.364], [-7.258, 2.912, 12.373], [-7.262, 5.809, 12.364], [-1.742, -0.007, 12.373], [-1.728, 2.903, 12.37], [-1.734, 5.808, 12.365], [-7.471, 1.46, 13.942], [-7.466, 4.363, 13.949], [-7.478, 7.266, 13.942], [-4.501, 1.455, 13.992], [-4.486, 4.36, 13.982], [-4.511, 7.261, 13.98], [-1.528, 1.449, 13.945], [-1.523, 4.354, 13.944], [-1.532, 7.257, 13.949], [-0.027, 0.008, 14.578], [0.016, 2.899, 14.592], [-0.003, 5.809, 14.543], [-3.068, -0.023, 14.706], [-2.992, 2.862, 14.706], [-3.014, 5.791, 14.684], [-6.011, 0.042, 14.697], [-5.931, 2.933, 14.712], [-5.977, 5.827, 14.687], [-6.197, 9.733, 16.509], [-8.328, 11.208, 16.503], [-0.585, 9.086, 16.498], [-2.71, 10.563, 16.522], [-4.872, 11.817, 16.538], [-6.892, 13.172, 16.723], [-8.95, 14.51, 16.506], [-1.343, 12.532, 16.737], [-3.394, 13.876, 16.561], [-5.514, 15.14, 16.564], [-7.556, 7.766, 16.75], [-2.011, 15.836, 16.745], [-4.023, 8.479, 16.54], [-5.793, 8.139, 18.429], [-7.908, 9.51, 18.428], [-0.303, 7.472, 18.47], [-2.37, 8.853, 18.424], [-4.452, 10.151, 18.406], [-6.529, 11.449, 18.416], [-8.593, 12.829, 18.465], [-0.993, 10.792, 18.429], [-3.104, 12.164, 18.427], [-5.12, 13.489, 18.444], [-7.214, 14.838, 18.485], [-1.684, 14.167, 18.486], [-3.782, 15.522, 18.448], [-6.178, 9.815, 20.308], [-8.252, 11.156, 20.308], [-0.647, 9.145, 20.308], [-2.721, 10.486, 20.308], [-4.795, 11.826, 20.308], [-6.869, 13.166, 20.308], [-8.943, 14.507, 20.308], [-1.338, 12.496, 20.308], [-3.412, 13.837, 20.308], [-5.486, 15.177, 20.308], [-7.56, 7.805, 20.308], [-2.03, 15.847, 20.308], [-4.104, 8.475, 20.308], [-5.832, 8.14, 22.088], [-7.906, 9.48, 22.088], [-0.301, 7.47, 22.088], [-2.375, 8.81, 22.088], [-4.449, 10.15, 22.088], [-6.524, 11.491, 22.088], [-8.598, 12.831, 22.088], [-0.993, 10.821, 22.088], [-3.067, 12.161, 22.088], [-5.141, 13.502, 22.088], [-7.215, 14.842, 22.088], [-1.684, 14.172, 22.088], [-3.758, 15.512, 22.088]]}, "structure_relaxed_by_DFT": {"cell_angstrom": [[0.0, 8.713, 0.0], [-8.988, 0.0, 0.0], [0.0, 0.0, 27.588]], "elements": ["Ta", "Ta", "Ta", "Ta", "Ta", "Ta", "Ta", "Ta", "Ta", "N", "N", "N", "N", "N", "N", "N", "N", "N", "Ta", "Ta", "Ta", "Ta", "Ta", "Ta", "Ta", "Ta", "Ta", "N", "N", "N", "N", "N", "N", "N", "N", "N", "Ta", "Ta", "Ta", "Ta", "Ta", "Ta", "Ta", "Ta", "Ta", "N", "N", "N", "N", "N", "N", "N", "N", "N", "Ta", "Ta", "Ta", "Ta", "Ta", "Ta", "Ta", "Ta", "Ta", "N", "N", "N", "N", "N", "N", "N", "N", "N", "Cu", "Cu", "Cu", "Cu", "Cu", "Cu", "Cu", "Cu", "Cu", "Cu", "Cu", "Cu", "Cu", "Cu", "Cu", "Cu", "Cu", "Cu", "Cu", "Cu", "Cu", "Cu", "Cu", "Cu", "Cu", "Cu", "Cu", "Cu", "Cu", "Cu", "Cu", "Cu", "Cu", "Cu", "Cu", "Cu", "Cu", "Cu", "Cu", "Cu", "Cu", "Cu", "Cu", "Cu", "Cu", "Cu", "Cu", "Cu", "Cu", "Cu", "Cu", "Cu"], "positions_angstrom": [[-2.825, 1.452, 6.363], [-2.825, 4.356, 6.363], [-2.825, 7.26, 6.363], [-0.002, 0.0, 6.491], [-0.002, 2.905, 6.491], [-0.002, 5.809, 6.491], [-6.167, 1.452, 6.363], [-6.167, 4.356, 6.363], [-6.167, 7.26, 6.363], [-4.496, 8.713, 6.464], [-4.496, 2.904, 6.464], [-4.496, 5.808, 6.464], [-7.264, 8.712, 5.5], [-7.264, 2.904, 5.5], [-7.264, 5.808, 5.5], [-1.728, 0.0, 5.5], [-1.728, 2.904, 5.5], [-1.728, 5.809, 5.5], [-7.449, 1.452, 8.846], [-7.449, 4.356, 8.846], [-7.449, 7.26, 8.846], [-4.494, 8.713, 8.682], [-4.494, 2.904, 8.682], [-4.494, 5.808, 8.682], [-1.54, 1.452, 8.845], [-1.54, 4.356, 8.845], [-1.54, 7.26, 8.845], [-0.0, 8.712, 9.249], [-0.0, 2.904, 9.249], [-0.0, 5.808, 9.249], [-2.729, 0.0, 9.819], [-2.729, 2.904, 9.819], [-2.729, 5.808, 9.819], [-6.259, 0.0, 9.819], [-6.259, 2.904, 9.819], [-6.259, 5.808, 9.819], [-3.0, 1.453, 11.398], [-2.997, 4.355, 11.4], [-2.999, 7.261, 11.4], [-0.003, -0.0, 11.329], [0.006, 2.904, 11.33], [0.002, 5.808, 11.329], [-5.985, 1.452, 11.398], [-5.986, 4.356, 11.4], [-5.988, 7.261, 11.4], [-4.497, 0.002, 12.214], [-4.487, 2.903, 12.215], [-4.492, 5.809, 12.21], [-7.254, 0.0, 12.349], [-7.241, 2.906, 12.355], [-7.248, 5.81, 12.351], [-1.743, -0.002, 12.354], [-1.73, 2.904, 12.35], [-1.735, 5.807, 12.35], [-7.459, 1.46, 13.926], [-7.454, 4.363, 13.936], [-7.463, 7.268, 13.933], [-4.491, 1.452, 13.97], [-4.485, 4.36, 13.961], [-4.497, 7.258, 13.96], [-1.523, 1.444, 13.926], [-1.519, 4.349, 13.934], [-1.528, 7.254, 13.935], [-0.022, 0.007, 14.522], [0.028, 2.897, 14.528], [0.004, 5.808, 14.49], [-3.045, -0.028, 14.644], [-2.981, 2.864, 14.639], [-3.005, 5.786, 14.632], [-6.002, 0.038, 14.636], [-5.936, 2.932, 14.647], [-5.974, 5.83, 14.635], [-6.203, 9.688, 16.446], [-8.33, 11.217, 16.451], [-0.6, 9.093, 16.448], [-2.731, 10.624, 16.45], [-4.932, 11.796, 16.467], [-6.91, 13.193, 16.65], [-8.96, 14.514, 16.456], [-1.344, 12.548, 16.676], [-3.406, 13.87, 16.496], [-5.519, 15.153, 16.499], [-7.58, 7.761, 16.682], [-2.018, 15.831, 16.659], [-3.997, 8.515, 16.469], [-5.808, 8.138, 18.376], [-7.917, 9.513, 18.358], [-0.319, 7.474, 18.407], [-2.376, 8.856, 18.362], [-4.464, 10.156, 18.326], [-6.55, 11.455, 18.36], [-8.603, 12.837, 18.404], [-1.008, 10.798, 18.358], [-3.114, 12.173, 18.376], [-5.132, 13.488, 18.369], [-7.225, 14.844, 18.429], [-1.698, 14.176, 18.428], [-3.793, 15.533, 18.371], [-6.189, 9.82, 20.241], [-8.263, 11.16, 20.241], [-0.658, 9.15, 20.241], [-2.732, 10.49, 20.241], [-4.806, 11.83, 20.241], [-6.88, 13.171, 20.241], [-8.954, 14.511, 20.241], [-1.35, 12.501, 20.241], [-3.424, 13.841, 20.241], [-5.498, 15.181, 20.241], [-7.572, 7.809, 20.241], [-2.041, 15.852, 20.241], [-4.115, 8.479, 20.241], [-5.843, 8.144, 22.022], [-7.917, 9.485, 22.022], [-0.312, 7.474, 22.022], [-2.387, 8.814, 22.022], [-4.461, 10.155, 22.022], [-6.535, 11.495, 22.022], [-8.609, 12.836, 22.022], [-1.004, 10.825, 22.022], [-3.078, 12.165, 22.022], [-5.152, 13.506, 22.022], [-7.226, 14.846, 22.022], [-1.695, 14.176, 22.022], [-3.769, 15.516, 22.022]]}, "run_times": ["search of a film's placings with PET-MAD (124 atoms): 116 s on 16 vCPUs (AMD EPYC).", "r²SCAN+rVV10 relaxation of a slab, 5 runs (52 to 124 atoms): 50 to 383 s each on 16 vCPUs (AMD EPYC, Intel Xeon)."]}